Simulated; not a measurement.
{"formula": "TiVMn2", "space_group": "P4/mmm", "property": "orbital make-up of the electronic states", "method": {"name": "r²SCAN, with Löwdin's projections of the states", "program": "our DFT code", "known_error": "In our tests on 61 crystals, our DFT code and VASP agreed within 0.05 eV on a centre and 1 point on a share nine times in ten, but another choice of orbitals often changes a share by 10 to 60% of itself, and typically moves a centre by 0.1 eV, or by 0.3 for an early metal's d and 0.7 for a metal's p."}, "notes": ["Our DFT code projects the states on free atoms' orbitals, made orthogonal by Löwdin's method, and our own script averages over energy, so counts and shares are approximate.", "A shell's centre is the mean energy of the middle 80% of its filled states, over all its element's atoms, and its marks are the means around their 10% and 90% points. Its count includes its share of the bonds, so a formally empty shell has one too.", "Energies are from the Fermi level, and states are counted down to −12 eV, or −17 for Ti 3d and V 3d. A shell may have gaps between its marks, so its centre is a mean and needn't be a level. Weight in a distant band can pull a mark far out, and the centre too.", "Densities of states are of both spins, and are converged to about 5%, except beside narrow peaks and in dips. Those at the Fermi level are averaged over about 0.1 eV, so beside a steep edge they take in its tail.", "The rest of the states lies in shells that aren't named, such as most elements' outer s, or in no orbital, as between the atoms. Most metals' empty p shells aren't projected on, so their neighbours' counts and shares take in part of that weight.", "The remaining notes are on the crystal's structure and ground state.", "r²SCAN can give a metal moments that are too large, or that the real one lacks, and can choose the wrong order."], "structure": {"cell": {"a": 2.973, "c": 6.077}, "sites": [["Ti", "1a", 0, 0, 0], ["V", "1b", 0, 0, 0.5], ["Mn", "2h", 0.5, 0.5, 0.2622]], "relaxed_in": "r²SCAN", "starting_structure": "a calculated one from the Open Quantum Materials Database"}, "values": {"filled_shells": {"Ti 3d": {"electrons_per_atom": 3.0, "centre_eV": -1.77, "lower_mark_eV": -3.5, "upper_mark_eV": -0.4}, "V 3d": {"electrons_per_atom": 3.9, "centre_eV": -1.99, "lower_mark_eV": -3.6, "upper_mark_eV": -0.6}, "Mn 3d": {"electrons_per_atom": 5.9, "centre_eV": -2.18, "lower_mark_eV": -3.4, "upper_mark_eV": -0.7}}, "states_at_the_fermi_level_per_eV_per_atom": 0.65, "mean_states_per_eV_per_atom_in_ranges_from_the_fermi_level": {"−1.5 to 0 eV": 1.07, "−0.3 to 0 eV": 0.74, "0 to 0.3 eV": 0.57, "0 to 1.5 eV": 0.79}, "shares_at_the_fermi_level_percent": {"Mn 3d": 46, "Ti 3d": 27, "V 3d": 12, "the rest": 16}, "states_at_the_fermi_level_per_eV_per_atom_of_its_element": {"Ti 3d": 0.69, "V 3d": 0.31, "Mn 3d": 0.59}}, "ground_state": {"method": "r²SCAN", "program": "our DFT code", "energy_above_hull_meV_per_atom": 6, "magnetic_order": "ferrimagnetic"}, "notes_on_the_results": {"notes": ["Within 1.5 eV of the Fermi level the density of states, per eV and atom and averaged over about 0.1 eV, is highest (1.61) at the lower end of that range. Within 1.5 eV of the Fermi level it is lowest (0.57) at +0.20 eV."]}, "run_times": {"this_property": ["Our DFT code, r²SCAN single point with density of states (4 atoms, 864 k-points, 5,324-point k-mesh for the density of states, spin-polarised): 55 s on 4 vCPUs (AMD EPYC)."]}}